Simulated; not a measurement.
{"formula": "La2O3", "space_group": "R-3c", "property": "orbital make-up of the electronic states", "method": {"name": "r²SCAN, with Löwdin's projections of the states", "program": "our DFT code", "known_error": "In our tests on 61 crystals, our DFT code and VASP agreed within 0.05 eV on a centre and 1 point on a share nine times in ten, but another choice of orbitals often changes a share by 10 to 60% of itself, and typically moves a centre by 0.1 eV, or by 0.3 for an early metal's d and 0.7 for a metal's p."}, "notes": ["Our DFT code projects the states on free atoms' orbitals, made orthogonal by Löwdin's method, and our own script averages over energy, so counts and shares are approximate.", "A shell's centre is the mean energy of the middle 80% of its filled states, over all its element's atoms, and its marks are the means around their 10% and 90% points. Its count includes its share of the bonds, so a formally empty shell has one too.", "What a shell has below the lowest energy that is counted, as in the 2s bands of N, O and F, is left out, so its count can be short.", "Energies are from the valence-band top, and states are counted down to −12 eV. A shell may have gaps between its marks, so its centre is a mean and needn't be a level. Weight in a distant band can pull a mark far out, and the centre too.", "The shares of the highest filled and the lowest empty state are means over any states that are degenerate with them. Those within 0.3 eV can differ, since a flatter band nearby can outweigh that state.", "The d shell of La is wide enough to take in part of the neighbours' states, so its weight in the filled states can be too high.", "The f shell of La is empty in the free atom, so its count is mixed in from other states, and its weight in the filled states depends much on the projection.", "r²SCAN puts the empty f levels of La too low, so their share of the lowest empty states can be too high.", "The remaining notes are on the crystal's structure and ground state.", "The gap in r²SCAN is typically 20 to 30% too narrow, by our tests."], "caution": "Some of these results are doubtful; see the notes after them.", "structure": {"cell": {"a": 6.251, "c": 15.628}, "sites": [["La", "12c", 0, 0, 0.1374], ["O", "18e", 0.2856, 0, 0.25]], "relaxed_in": "r²SCAN", "starting_structure": "a calculated one from the Alexandria database"}, "values": {"filled_shells": {"La 5d": {"electrons_per_atom": 1.2, "centre_eV": -1.75, "lower_mark_eV": -2.4, "upper_mark_eV": -0.9}, "La 4f": {"electrons_per_atom": 0.2, "centre_eV": -0.93, "lower_mark_eV": -1.9, "upper_mark_eV": -0.3}, "O 2p": {"electrons_per_atom": 4.8, "centre_eV": -1.23, "lower_mark_eV": -2.2, "upper_mark_eV": -0.3}}, "shares_within_0.3_eV_of_the_valence_band_top_percent": {"O 2p": 88, "La 4f": 4, "La 5d": 2, "the rest": 6}, "shares_within_0.3_eV_of_the_conduction_band_bottom_percent": {"La 5d": 29, "La 4f": 19, "O 2p": 4, "the rest": 48}, "shares_of_the_highest_filled_state_percent": {"O 2p": 89, "La 4f": 4, "the rest": 6}, "shares_of_the_lowest_empty_state_percent": {"La 4f": 18, "La 5d": 15, "O 2p": 2, "the rest": 65}}, "ground_state": {"method": "r²SCAN", "program": "our DFT code", "energy_above_hull_meV_per_atom": 51, "magnetic_order": "none"}, "notes_on_the_results": {"notes": ["The rest of the states lies in shells that aren't named, such as most elements' outer s, or in no orbital, as between the atoms. At the conduction-band bottom it is so large that the named shells are a poor description. Most metals' empty p shells aren't projected on, so their neighbours' counts and shares take in part of that weight.", "The remaining notes are on the crystal's structure and ground state.", "The crystal lies 51 meV per atom above another structure of this formula, one from the Materials Project in space group P-3m1."]}, "run_times": {"this_property": ["Our DFT code, r²SCAN single point with density of states (10 atoms, 5×5×5 k-mesh, 11×11×11 k-mesh for the density of states): 10 s on 16 vCPUs (AMD EPYC)."]}}